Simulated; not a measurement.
{"formula": "Ca5ScIn6", "space_group": "Immm", "property": "relaxed structure and formation energy", "method": {"name": "r²SCAN", "program": "dft", "known_error": "On alloys and other crystals with few anions or none in our tests, it missed measured formation enthalpies by 0.05 eV per atom and volumes by 1.5% on average. Its competing phases and elements may have used any of our builds. Put on one zero, their energies agreed within 0.13 meV per atom in nine of ten, but about one magnetic run in fifty ended in another state."}, "notes": ["A learned potential took the relaxation's first steps, and DFT finished it. No distortion of lower symmetry was looked for, except any that an order of spins or orbitals brings, so the crystal may be unstable against one.", "The hull is built from a list of measured and predicted phases of these elements, in the same method. Most of those were relaxed by a learned potential and then loosely by DFT, which in a few left the potential's cell as it was.", "In our tests the cohesive energies of 22 transition metals missed by 0.4 eV per atom on average, and a compound carries its elements' errors in proportion.", "The states at the Fermi level are averaged over about 0.1 eV.", "A label such as Ca1 counts that element's sites, in the structure's order.", "The formation energy is relative to fcc Ca, hcp Sc (ferromagnetic in r²SCAN, unlike the real metal; the moments lower that metal by about 40 meV per Sc atom) and tetragonal In.", "Our list of phases has no other structure of this formula, so none was compared."], "values": {"formation_energy_eV_per_atom": -0.559, "energy_above_hull_meV_per_atom": 22, "cohesive_energy_eV_per_atom": 2.96, "band_gap_eV": 0.0, "states_at_fermi_level_per_eV_per_atom": 0.45, "unenhanced_sommerfeld_coefficient_mJ_per_K2_per_mol_of_atoms": 1.05, "density_g_per_cm3": 4.76, "volume_Å3_per_atom": 27.15, "magnetic_order": "none", "dimensions_of_bonding": 3, "is_polar": false, "nearest_neighbours_Å": {"Sc–In": 3.08, "Ca–In": 3.22}, "neighbours": {"Ca1": "8 In (4 at 3.26 and 4 at 3.41 Å), 2 Sc at 3.72 Å and 4 Ca at 3.77 Å", "Ca2": "8 In (4 at 3.22, 2 at 3.31 and 2 at 3.34 Å) and 4 Ca at 3.73 Å", "Ca3": "8 In (2 at 3.34 and 6 at 3.37 Å) and 6 Ca (4 at 3.73 and 2 at 3.77 Å)", "Sc": "8 In (4 at 3.08 and 4 at 3.17 Å) and 2 Ca at 3.72 Å", "In1": "2 Sc at 3.17 Å, 5 In (1 at 3.30 and 4 at 3.73 Å) and 6 Ca (4 at 3.34 and 2 at 3.41 Å)", "In2": "1 Sc at 3.08 Å, 7 Ca at 3.22 to 3.37 Å and 3 In (1 at 3.43 and 2 at 3.73 Å)"}, "lowest_mixture_of_other_formulas": [{"formula": "CaIn", "space_group": "I4/mmm", "share_of_atoms": 0.833, "formation_energy_eV_per_atom": -0.586, "structure_is_from": "the Materials Project"}, {"formula": "ScIn", "space_group": "P4/mmm", "share_of_atoms": 0.167, "formation_energy_eV_per_atom": -0.556, "structure_is_from": "the Materials Project"}], "energy_above_that_mixture_meV_per_atom": 22}, "structure": {"cell": {"a": 5.406, "b": 7.445, "c": 16.191}, "sites": [["Ca", "2a", 0, 0, 0], ["Ca", "4i", 0, 0, 0.3208], ["Ca", "4j", 0.5, 0, 0.1621], ["Sc", "2d", 0.5, 0, 0.5], ["In", "4h", 0, 0.2217, 0.5], ["In", "8l", 0, 0.2699, 0.1584]], "relaxed_in": "r²SCAN", "before_relaxation": {"source": "a calculated one from the Alexandria database", "space_group": "Immm", "cell": {"a": 5.364, "b": 7.647, "c": 16.064}, "sites": [["Ca", "2a", 0, 0, 0], ["Ca", "4i", 0, 0, 0.3228], ["Ca", "4j", 0.5, 0, 0.1628], ["Sc", "2d", 0.5, 0, 0.5], ["In", "4h", 0, 0.2252, 0.5], ["In", "8l", 0, 0.2656, 0.1589]]}}, "notes_on_the_results": {"notes": ["No lower state came from starting with parallel or opposed spins."]}, "run_times": {"relaxation_and_ground_state": ["The learned potential PET-MAD, first guess at the structure, which DFT may not use (12 atoms): 18 s on 4 vCPUs (AMD EPYC).", "r²SCAN single point, 5 runs (12 atoms): from 12 s (120 k-points, light settings) to 60 s (36 k-points, spin-polarised) on 4 vCPUs (AMD EPYC), summing to 2.2 min.", "r²SCAN single point, 5 runs: from 8 s (24 atoms, 60 k-points, spin-polarised, light settings) to 21 s (24 atoms, 64 k-points, spin-polarised, light settings) on 16 vCPUs (AMD EPYC), summing to 75 s.", "r²SCAN relaxation (12 atoms, 135 k-points, 4 steps): 12 s on 16 vCPUs (AMD EPYC).", "r²SCAN single point with band energies (12 atoms, 144 k-points, bands at 136 k-points): 18 s on 16 vCPUs (AMD EPYC).", "Together these used 38 vCPU-minutes."]}}